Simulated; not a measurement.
{"material": "amorphous SiO₂/largely crystalline HfO₂ with an oxide layer of 75% Pb and 25% Ta", "family": "dipole layers between amorphous silica and largely crystalline hafnia", "design": {"dopant": "Pb", "codopant": "Ta", "share": 25}, "added_cations_1e14_per_cm2": {"Pb": 5.44, "Ta": 1.81}, "method": "Learned potentials made this structure. NEP89 quenched the two films, and PET-MAD relaxed them, and then, with every mass set to 25 u, melted the middle of the stack at 5000 K, held it at 3200 K for 4.5 ps, cooled it to 1400 K in 9 ps and then to 100 K, and relaxed it. r²SCAN at 500 eV (PAW, Γ point, dipole correction) then relaxed it for up to 12 steps, towards 0.12 eV/Å. Atoms tagged 0 stayed where the potentials put them, and those tagged 2 moved as one body. The undoped stacks' and crystalline oxides' values were calculated beforehand in the DFT code, with the same PAW files. A threshold shift is the vacuum step of a blank, which is the same stack with a layer of HfO₂, less this stack's.", "check_against_measurements": "This method missed its check: for six elements, differences between mean shifts were 0.32 V off, where 0.25 was allowed and predicting no change gives 0.44. That supports a large change's direction, and not its size. The other quantities are unchecked. No measured shift was compared for Pb.", "limits": "There is no silicon channel, gate metal or fixed charge, and the layer was put at the interface by hand. The potentials have no explicit long-range electrostatics. PET-MAD's energies favour large dipoles more than r²SCAN's do, so it probably exaggerates differences between layers. The slab's free faces can set its gap. The melt's height is fixed by an assumed volume for each oxide, which the added thickness mostly repeats.", "note": "This is one small glass. Its step scatters from glass to glass by 0.6 to 1.2 V, depending on the layer, so only the mean of many is a prediction. A state's shares are as the DFT code divides it among the atoms, and another division would give other shares.", "zero_of_the_shifts": "The blank only adds HfO₂ to HfO₂, which should shift nothing, yet its vacuum step lies 0.26 ± 0.05 V from that of the stack with no layer, for an unknown cause. So the zero of these shifts is unsure by about that much, and those from the blank were mostly more negative than the measured ones.", "threshold_shift_of_all_cells_V": {"mean": -0.718, "standard_error": 0.073, "cells": 128, "mean_from_the_stack_with_no_layer": -0.453}, "r2SCAN": {"vacuum_step_hafnia_less_silica_eV": -1.992, "slab_gap_eV": 2.536, "highest_filled_state_shares": {"O": 0.71, "Si": 0.02, "Hf": 0.01, "Ta": 0.0, "Pb": 0.26}, "lowest_empty_state_shares": {"O": 0.36, "Si": 0.0, "Hf": 0.18, "Ta": 0.01, "Pb": 0.45}, "threshold_shift_V": 0.296, "largest_force_left_eV_per_angstrom": 0.066, "dopants": {"Pb": {"effective_coordination_number": 3.44, "oxygen_bond_angstrom": 2.339, "share_of_its_oxygens_on_Si": 0.33, "share_of_its_oxygens_on_Hf": 0.67}, "Ta": {"effective_coordination_number": 4.47, "oxygen_bond_angstrom": 1.913, "share_of_its_oxygens_on_Si": 0.3, "share_of_its_oxygens_on_Hf": 0.8}}, "Si_O_Si_bridges": 44, "oxygens_on_one_Si": 9, "O_O_bonds": 0}, "structure_from_the_learned_potentials": {"cell_angstrom": [10.5, 10.5, 30.0], "elements": "O O O O O Si Si O O O O O O O Si O O Si O O O Si Si Si Si O O Si O O O Si O Si O O O O O O O Si O O O Si O Si O O Si Si O O Si O Si O O Si Si O O O Si O Si O O Si O Si O O O O Hf Hf O Hf Hf O O O O O O O O Hf O O Hf Hf O Hf O Hf Hf O O O Hf O Hf Hf O Hf O Hf O O O O Hf O Hf Hf O Hf O Hf O Hf O O O O O O O O O O O O O O O Hf Hf Hf O O O Ta O Ta Pb Pb O Pb O O O O O Pb Pb Pb O O O", "tags": "0001000011000001111000010111010011111001001001101011111011010011100111102112122122111112222121222111112112221121221212221112111222121122212121121111111111111111111", "positions_angstrom": [[8.595, 2.858, 5.428], [7.49, 2.323, 7.738], [4.572, 2.184, 8.022], [6.14, 4.509, 11.028], [8.938, 7.068, 8.679], [7.246, 3.088, 6.329], [4.482, 1.883, 6.433], [7.182, 4.684, 6.611], [7.371, 2.209, 11.77], [5.853, 0.914, 10.094], [0.291, 10.341, 8.092], [3.583, 8.041, 5.976], [9.866, 8.601, 6.386], [5.073, 6.066, 6.54], [10.054, 2.414, 6.03], [8.234, 4.297, 12.68], [4.441, 6.035, 12.097], [4.496, 1.676, 9.589], [3.354, 0.554, 9.948], [5.875, 2.416, 5.749], [7.478, 7.368, 6.578], [3.532, 6.531, 6.58], [8.811, 2.454, 8.66], [4.283, 7.641, 12.008], [6.568, 6.095, 7.115], [8.438, 3.553, 9.845], [1.685, 9.02, 10.257], [4.137, 2.196, 13.495], [2.935, 6.519, 8.101], [3.36, 5.059, 10.206], [10.207, 0.818, 5.692], [3.209, 9.513, 6.564], [4.162, 3.7, 12.854], [0.489, 8.84, 11.289], [0.804, 9.798, 12.572], [2.665, 1.407, 13.349], [9.08, 1.157, 9.572], [2.65, 5.409, 5.766], [6.499, 6.269, 8.736], [4.262, 2.896, 10.563], [4.184, 0.282, 6.188], [2.167, 3.931, 6.307], [0.868, 5.729, 9.602], [8.343, 9.506, 8.205], [10.048, 2.59, 7.64], [7.765, 6.713, 9.743], [5.184, 1.191, 12.77], [9.527, 10.202, 9.102], [8.799, 5.88, 10.726], [0.786, 3.398, 5.604], [4.463, 4.42, 11.285], [2.625, 7.449, 14.496], [9.712, 9.374, 10.467], [4.109, 8.454, 10.602], [10.465, 5.846, 10.948], [2.064, 4.099, 7.942], [3.13, 9.462, 9.754], [3.0, 8.061, 13.008], [1.741, 9.798, 5.968], [7.557, 3.754, 11.272], [8.673, 8.107, 7.41], [3.147, 9.31, 8.166], [0.284, 7.295, 11.68], [5.587, 8.234, 12.763], [7.074, 8.543, 12.145], [3.262, 2.797, 5.903], [2.335, 5.307, 9.012], [7.098, 7.847, 10.662], [7.178, 10.146, 11.98], [6.361, 0.974, 11.64], [8.204, 8.022, 13.115], [0.245, 10.005, 6.502], [4.001, 2.704, 24.506], [3.14, 10.327, 15.612], [4.126, 0.159, 18.14], [1.56, 2.703, 24.566], [8.559, 0.977, 20.362], [2.709, 4.453, 24.14], [9.209, 7.952, 22.552], [0.639, 9.242, 16.755], [0.121, 6.202, 23.042], [9.25, 9.708, 24.502], [5.466, 6.189, 20.943], [0.261, 6.566, 20.638], [2.06, 5.964, 14.61], [5.06, 9.756, 20.795], [10.291, 1.405, 19.68], [9.249, 2.707, 24.504], [6.808, 2.705, 24.559], [2.708, 0.952, 24.139], [6.489, 0.955, 22.741], [8.052, 7.657, 18.42], [7.955, 4.454, 24.133], [4.179, 4.653, 18.512], [1.56, 9.701, 24.565], [0.122, 2.704, 23.036], [9.212, 0.961, 22.548], [1.197, 10.345, 19.724], [6.72, 4.517, 20.546], [8.071, 2.965, 20.465], [3.566, 4.928, 16.721], [9.134, 9.615, 16.711], [2.708, 7.951, 24.142], [5.381, 2.776, 20.861], [1.529, 4.739, 16.113], [5.37, 6.205, 23.032], [6.485, 4.455, 22.742], [7.956, 7.954, 24.134], [2.458, 8.623, 20.066], [3.381, 1.598, 16.801], [3.961, 0.955, 22.554], [0.756, 5.654, 17.684], [6.809, 6.205, 24.557], [4.002, 9.707, 24.511], [1.528, 7.023, 19.032], [3.96, 7.959, 22.555], [4.335, 7.878, 20.383], [7.958, 0.955, 24.131], [1.237, 0.954, 22.75], [0.124, 9.702, 23.035], [7.889, 9.5, 20.043], [9.1, 7.862, 20.279], [7.714, 0.856, 18.477], [5.371, 2.704, 23.033], [4.298, 2.322, 15.134], [0.044, 8.534, 18.713], [8.248, 5.844, 20.356], [1.235, 4.455, 22.754], [1.562, 6.202, 24.572], [4.004, 6.205, 24.508], [4.802, 7.722, 18.484], [6.809, 9.705, 24.56], [3.081, 5.905, 19.632], [4.05, 2.662, 18.478], [9.206, 4.46, 22.549], [3.958, 4.459, 22.552], [9.25, 6.204, 24.513], [6.151, 4.746, 18.625], [1.237, 7.949, 22.753], [4.23, 8.875, 17.001], [5.37, 9.706, 23.036], [4.378, 1.128, 20.088], [1.324, 0.301, 17.713], [6.486, 7.956, 22.743], [10.44, 3.873, 15.238], [7.684, 9.525, 17.893], [0.503, 0.458, 15.166], [1.826, 10.368, 14.064], [9.995, 4.334, 20.119], [10.141, 2.031, 16.747], [6.207, 9.386, 16.81], [10.084, 3.009, 13.015], [10.305, 9.613, 20.99], [0.386, 4.724, 11.994], [3.991, 7.615, 15.373], [2.5, 1.155, 20.318], [1.399, 8.494, 14.905], [5.161, 5.492, 14.705], [8.976, 6.224, 13.978], [8.084, 5.596, 17.43], [7.199, 6.013, 15.545], [2.228, 8.121, 17.397], [1.796, 2.794, 16.773]]}, "structure_after_r2SCAN": {"cell_angstrom": [10.5, 10.5, 30.0], "elements": "O O O O O Si Si O O O O O O O Si O O Si O O O Si Si Si Si O O Si O O O Si O Si O O O O O O O Si O O O Si O Si O O Si Si O O Si O Si O O Si Si O O O Si O Si O O Si O Si O O O O Hf Hf O Hf Hf O O O O O O O O Hf O O Hf Hf O Hf O Hf Hf O O O Hf O Hf Hf O Hf O Hf O O O O Hf O Hf Hf O Hf O Hf O Hf O O O O O O O O O O O O O O O Hf Hf Hf O O O Ta O Ta Pb Pb O Pb O O O O O Pb Pb Pb O O O", "tags": "0001000011000001111000010111010011111001001001101011111011010011100111102112122122111112222121222111112112221121221212221112111222121122212121121111111111111111111", "positions_angstrom": [[8.595, 2.858, 5.428], [7.49, 2.323, 7.738], [4.572, 2.184, 8.022], [6.165, 4.486, 10.985], [8.938, 7.068, 8.679], [7.246, 3.088, 6.329], [4.482, 1.883, 6.433], [7.182, 4.684, 6.611], [7.429, 2.206, 11.724], [5.898, 0.912, 10.042], [0.291, 10.341, 8.092], [3.583, 8.041, 5.976], [9.866, 8.601, 6.386], [5.073, 6.066, 6.54], [10.054, 2.414, 6.03], [8.266, 4.277, 12.661], [4.527, 6.038, 12.041], [4.516, 1.654, 9.572], [3.39, 0.526, 9.974], [5.875, 2.416, 5.749], [7.478, 7.368, 6.578], [3.532, 6.531, 6.58], [8.811, 2.454, 8.66], [4.398, 7.647, 11.916], [6.568, 6.095, 7.115], [8.478, 3.568, 9.826], [1.759, 8.905, 10.231], [4.178, 2.14, 13.382], [2.935, 6.519, 8.101], [3.336, 5.051, 10.223], [10.207, 0.818, 5.692], [3.209, 9.513, 6.564], [4.188, 3.67, 12.793], [0.523, 8.766, 11.215], [0.824, 9.744, 12.471], [2.734, 1.336, 13.151], [9.07, 1.152, 9.576], [2.65, 5.409, 5.766], [6.499, 6.269, 8.736], [4.278, 2.889, 10.521], [4.184, 0.282, 6.188], [2.167, 3.931, 6.307], [0.852, 5.73, 9.545], [8.343, 9.506, 8.205], [10.048, 2.59, 7.64], [7.768, 6.703, 9.73], [5.265, 1.162, 12.694], [9.527, 10.202, 9.102], [8.792, 5.855, 10.711], [0.786, 3.398, 5.604], [4.489, 4.403, 11.239], [2.726, 7.305, 14.287], [9.748, 9.33, 10.426], [4.23, 8.453, 10.517], [10.462, 5.805, 10.889], [2.064, 4.099, 7.942], [3.178, 9.436, 9.74], [3.068, 8.078, 12.856], [1.741, 9.798, 5.968], [7.593, 3.76, 11.246], [8.673, 8.107, 7.41], [3.147, 9.31, 8.166], [0.294, 7.237, 11.644], [5.659, 8.26, 12.716], [7.158, 8.551, 12.122], [3.262, 2.797, 5.903], [2.335, 5.307, 9.012], [7.132, 7.842, 10.65], [7.278, 10.147, 11.92], [6.442, 0.96, 11.572], [8.282, 8.017, 13.087], [0.245, 10.005, 6.502], [4.325, 2.47, 24.169], [3.363, 10.123, 15.334], [4.391, -0.057, 17.859], [1.884, 2.469, 24.23], [8.768, 0.791, 20.075], [3.033, 4.218, 23.804], [9.533, 7.718, 22.215], [0.858, 9.097, 16.532], [0.445, 5.968, 22.705], [9.574, 9.474, 24.165], [5.769, 5.964, 20.607], [0.562, 6.339, 20.329], [2.184, 5.811, 14.346], [5.378, 9.527, 20.471], [10.502, 1.133, 19.349], [9.573, 2.473, 24.168], [7.132, 2.471, 24.222], [3.032, 0.718, 23.803], [6.813, 0.721, 22.404], [8.307, 7.468, 18.132], [8.279, 4.22, 23.796], [4.419, 4.443, 18.228], [1.884, 9.467, 24.228], [0.446, 2.47, 22.699], [9.536, 0.727, 22.212], [1.5, 10.161, 19.456], [7.01, 4.301, 20.208], [8.388, 2.785, 20.15], [3.771, 4.779, 16.469], [9.362, 9.563, 16.561], [3.032, 7.717, 23.805], [5.713, 2.535, 20.532], [1.729, 4.559, 15.861], [5.695, 5.971, 22.695], [6.809, 4.221, 22.405], [8.28, 7.72, 23.797], [2.758, 8.435, 19.762], [3.432, 1.365, 16.645], [4.285, 0.721, 22.218], [0.972, 5.508, 17.398], [7.133, 5.971, 24.221], [4.326, 9.473, 24.175], [1.823, 6.85, 18.723], [4.284, 7.724, 22.218], [4.626, 7.662, 20.055], [8.282, 0.721, 23.795], [1.561, 0.72, 22.414], [0.448, 9.468, 22.698], [8.207, 9.284, 19.786], [9.401, 7.649, 19.965], [7.731, 0.652, 18.301], [5.695, 2.47, 22.696], [4.308, 2.214, 15.012], [0.314, 8.325, 18.428], [8.551, 5.616, 20.026], [1.559, 4.221, 22.418], [1.886, 5.968, 24.236], [4.328, 5.971, 24.172], [5.092, 7.536, 18.158], [7.134, 9.471, 24.223], [3.365, 5.737, 19.349], [4.25, 2.463, 18.21], [9.53, 4.226, 22.213], [4.282, 4.224, 22.215], [9.574, 5.97, 24.176], [6.392, 4.517, 18.296], [1.561, 7.715, 22.416], [4.496, 8.7, 16.687], [5.694, 9.471, 22.699], [4.692, 0.903, 19.765], [1.673, 0.133, 17.459], [6.811, 7.722, 22.406], [10.61, 3.709, 15.02], [7.869, 9.334, 17.651], [0.746, 0.328, 15.024], [2.01, 10.236, 13.847], [10.304, 4.143, 19.743], [10.253, 1.911, 16.504], [6.463, 9.183, 16.468], [10.122, 2.899, 12.845], [10.648, 9.352, 20.689], [0.391, 4.664, 11.907], [4.141, 7.407, 15.1], [2.81, 0.963, 20.02], [1.496, 8.325, 14.715], [5.368, 5.378, 14.502], [9.135, 6.205, 13.844], [8.321, 5.391, 17.154], [7.364, 5.988, 15.384], [2.489, 7.979, 17.125], [1.907, 2.666, 16.662]]}, "run_times": ["melt and quench of 2 cells with the learned potential PET-MAD, 64 runs (163 atoms): 2,686 to 6,185 s each on 4 vCPUs (AMD EPYC).", "r²SCAN relaxation, 128 runs (163 atoms): 104 to 767 s each on 16 vCPUs (AMD EPYC, Intel Xeon).", "HSE06 single point, 4 runs (163 atoms): 394 to 766 s each on 16 vCPUs (AMD EPYC, Intel Xeon)."]}